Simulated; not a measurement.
{"material": "amorphous B₄₆H₃₈N₁₆ at 1.966 g/cm³", "nominal_atomic_percent": {"B": 46.0, "H": 38.0, "N": 16.0}, "how_its_cells_were_made": "Learned potentials (NEPs) cooled 6 melts of about 135 atoms (starting temperature 3100 to 3300 K) at 6.8 to 7.2 K/ps, at the stated density. Of several coolings of each, the amorphous one of lowest energy was annealed by the learned potential PET-MAD. The amorphous ones were 5 from NEP89. VASP, in r²SCAN+rVV10 without spin, then relaxed each glass's atoms at 0 K. Springs hindered gas molecules from forming while it was hot. The density is an input. So fast a quench leaves far more dangling bonds than a real film has, and the composition may really crystallise or unmix.", "remarks": ["Some of these results are doubtful; see the notes after them."], "cells": 5, "density": {"method": "It's an input.", "g_per_cm3": 1.97}, "pressure": {"method": "The static pressure at that density, in r²SCAN+rVV10 by our DFT code.", "known_error": "It was within 1.5 GPa of VASP's in 19 films. It depends on the quench, and isn't a prediction of a deposited film's stress.", "gpa": 8.6}, "thermal_conductivity": {"method": "Calculated by the harmonic theory of Allen and Feldman, in r²SCAN+rVV10 without spin, by our plane-wave PAW DFT code. That relaxed each cell's atoms again at its volume, to 0.003 eV/Å, and found its force constants by perturbation theory, at 500 eV and the k-point (¼, ¼, ¼). They were interpolated to 4×4×4 wavevectors, with the long-ranged forces of the Born charges. A mode's diffusivity sums its couplings to the others by the heat flux, and we gave that sum's delta function a Gaussian's standard deviation of 2.1 to 2.2 meV, which is four spacings of the lower half of the modes. The modes have Bose–Einstein statistics, and the structure is frozen at every temperature. Anharmonicity, the long free paths of sound waves, any electrons' heat and a film's interfaces are left out.", "known_error": "It failed its check, and can read far too low. For 17 films of silicon nitride, silicon and carbon at room temperature, it gave a median 0.7 of the measured value, and 0.4 to 1.0 for eight in ten. It told them apart no better than one constant does. Hydrogenated silicon came out at a third of the measured value, and a bulk diamond-like carbon at under a tenth. Three carbon films read 0.8 to 1.5 at room temperature, and 0.4 to 0.9 at 100 K.", "numerical_tests": "In tests on ten networks' cells, more k-points moved the value at 300 K by 1% or less, and the Born charges' forces by up to 3%. Twice the atoms raised silicon's by 11%. VASP's force constants, with our own sum, agreed within about 1% in one cell.", "cautions": ["Some of these results are doubtful; see the notes after them."], "at_300_k_w_per_m_k": 1.06, "its_standard_error_over_the_cells": 0.06, "by_cell_at_300_k_w_per_m_k": {"1": 1.3, "2": 0.99, "3": 0.993, "4": 0.993, "5": 1.03}, "thermal_diffusivity_at_300_k_mm2_per_s": 0.471, "by_temperature_w_per_m_k": {"100 K": 0.381, "150 K": 0.594, "200 K": 0.778, "250 K": 0.934, "300 K": 1.06, "400 K": 1.25, "500 K": 1.37, "600 K": 1.46}, "notes_on_the_results": {"cautions": ["In cell 1, halving or doubling the Gaussian changes the value at 300 K by 11%.", "In every cell, halving or doubling the Gaussian changes the value at 100 K by 19 to 26%."]}}, "minimum_thermal_conductivity": {"method": "Cahill and Pohl's formula, for comparison, with the speeds of sound from Voigt's averages of VASP's r²SCAN+rVV10 elastic constants. For those a learned potential proposed how the ions follow a strain.", "known_error": "For 17 films, the value at 300 K was a median 0.75 of the measured one, and 0.55 to 1.5 for eight in ten. It told them apart no better than one constant does.", "longitudinal_and_transverse_speeds_km_per_s": [10.2, 5.79], "at_300_k_w_per_m_k": 2.0, "at_high_temperature_w_per_m_k": 3.5}, "thermodynamics": {"method": "Our harmonic sums over the same r²SCAN+rVV10 modes of our DFT code, at constant volume.", "known_error": "They weren't checked against measurements. They leave out anharmonicity, expansion, the glass transition and the configurational entropy.", "heat_capacity_j_per_g_k": {"100 K": 0.195, "150 K": 0.399, "200 K": 0.642, "250 K": 0.899, "300 K": 1.15, "400 K": 1.57, "500 K": 1.89, "600 K": 2.13}, "vibrational_entropy_at_300_k_j_per_k_and_mole_of_atoms": 5.4, "zero_point_energy_mev_per_atom": 196.0}, "vibrations": {"method": "Our sums over the same harmonic r²SCAN+rVV10 modes and Allen–Feldman diffusivities of our DFT code, with the cells pooled. A participation ratio is 1 where all atoms share a mode's energy equally.", "known_error": "They weren't checked against measurements. In four cells of various glasses, VASP's wavenumbers agreed within about 5 cm⁻¹ (root mean square). So small a cell describes the lowest band poorly, and overstates a localised mode's participation ratio.", "columns": ["per cent of the modes", "their mean diffusivity in mm²/s", "per cent of the conductivity at 300 K", "their mean participation ratio at Γ", "per cent of the infrared intensity at Γ, by the Born charges of every cell"], "by_wavenumber_per_cm": {"0 to 200": [3.7, 1.329, 29.3, 0.33, 0.5], "200 to 400": [9.8, 0.652, 32.9, 0.33, 2.2], "400 to 600": [13.1, 0.388, 19.7, 0.33, 3.7], "600 to 800": [16.8, 0.251, 11.0, 0.34, 7.6], "800 to 1000": [19.1, 0.171, 5.2, 0.29, 11.1], "1000 to 1200": [14.4, 0.109, 1.5, 0.19, 15.9], "1200 to 1400": [6.9, 0.105, 0.4, 0.1, 16.8], "1400 to 1600": [2.7, 0.084, 0.1, 0.06, 11.9], "1600 to 1800": [0.7, 0.01, 0.0, 0.03, 1.5], "1800 to 2000": [0.2, 0.014, 0.0, 0.01, 1.9], "2000 to 2200": [0.3, 0.0, 0.0, 0.01, 0.6], "2200 to 2400": [0.5, 0.002, 0.0, 0.01, 1.5], "2400 to 2600": [1.4, 0.004, 0.0, 0.01, 5.5], "2600 to 2800": [4.8, 0.003, 0.0, 0.01, 6.8], "2800 to 3000": [1.0, 0.002, 0.0, 0.01, 1.3], "3000 to 3200": [0.4, 0.002, 0.0, 0.01, 2.1], "3200 to 3400": [1.6, 0.002, 0.0, 0.01, 4.9], "3400 to 3600": [2.0, 0.001, 0.0, 0.01, 3.5], "3600 to 3800": [0.3, 0.001, 0.0, 0.01, 0.6]}}, "dielectric_response": {"method": "Perturbation theory in r²SCAN+rVV10 by our DFT code, on a shifted 2×2×2 mesh, with the ions' part from the harmonic modes at Γ. One soft mode can dominate that part in a cell, so these are medians over every cell.", "known_error": "These weren't checked against measurements, and defect levels in a quenched cell's gap can inflate them. In 16 cells the electronic constant was a median 7% above that of a method in VASP, and the static one 11%.", "electronic_dielectric_constant": 5.05, "static_dielectric_constant": 7.3, "mean_born_charges_e": {"B": 0.67, "H": -0.02, "N": -1.87}}, "notes_on_the_results": {"remarks": ["1 of the 6 melts ended with crystallites or stacked layers, and is left out."]}, "run_times": ["r²SCAN+rVV10 relaxation, perturbation theory with a field and Allen–Feldman sums in our DFT code, 5 runs (134 to 136 atoms): 491 to 583 s each on 16 vCPUs (AMD EPYC)."]}